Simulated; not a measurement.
{"formula": "CoPO3F·3H2O", "space_group": "P-1", "property": "band gap and magnetic moments under pressure", "method": {"name": "r²SCAN+U+rVV10 (U = 2.3 eV on Co), from cells of slightly less and more volume with the shape and atoms relaxed, at 0 K", "program": "dft", "known_error": "In our tests of r²SCAN on nine mostly stiff crystals without moments, the gap's dE/d ln V was on average 1.0 eV from the measured one and its dE/dP 7 meV per GPa, though a soft crystal's error per GPa can be many times that, and those tests say nothing of a magnet's slopes."}, "notes": ["Its molecules, chains or layers are only weakly bound to one another, so the modulus, and any slope per GPa, is rough.", "The remaining notes are on the crystal's structure and ground state.", "In our tests on oxides, the gap in r²SCAN with a U missed measured ones by 0.5 eV on average, and was about as often too wide as too narrow.", "r²SCAN+U+rVV10 can choose the wrong magnetic order, or give one to a crystal that really has none."], "caution": "Some of these results are doubtful; see the notes after them.", "values": {"gap_slope_with_pressure_meV_per_GPa": 2.5, "gap_slope_with_log_volume_eV": -0.11, "least_direct_gap_slope_with_log_volume_eV": -0.17, "log_moment_slope_with_log_volume": -0.01, "hydrostatic_bulk_modulus_GPa": 44.8}, "structure": {"cell": {"a": 4.742, "b": 5.565, "c": 10.159, "alpha": 96.27, "beta": 99.59, "gamma": 92.11}, "sites": [["Co", "1a", 0, 0, 0], ["Co", "1f", 0.5, 0, 0.5], ["H", "2i", 0.0082, 0.7567, 0.3978], ["H", "2i", 0.0299, 0.1952, 0.3833], ["H", "2i", 0.1425, 0.5378, 0.9018], ["H", "2i", 0.2335, 0.5535, 0.4208], ["H", "2i", 0.2548, 0.1773, 0.2864], ["H", "2i", 0.3623, 0.746, 0.8882], ["P", "2i", 0.4332, 0.173, 0.8068], ["O", "2i", 0.1606, 0.7109, 0.8909], ["O", "2i", 0.1922, 0.7195, 0.4517], ["O", "2i", 0.2212, 0.2335, 0.8992], ["O", "2i", 0.2313, 0.2292, 0.3802], ["O", "2i", 0.2959, 0.121, 0.6592], ["O", "2i", 0.3631, 0.02, 0.1511], ["F", "2i", 0.3756, 0.5859, 0.1836]], "relaxed_in": "r²SCAN+U+rVV10 (U = 2.3 eV on Co)", "starting_structure": "a calculated one from the Materials Project"}, "ground_state": {"method": "r²SCAN+U+rVV10", "program": "dft", "energy_above_hull_meV_per_atom": 3, "band_gap_eV": 3.54, "magnetic_order": "ferrimagnetic"}, "notes_on_the_results": {"notes": ["With 2% less and more volume (steps of 0.02 in ln V), and the shape and atoms relaxed, in the same magnetic order, the pressure changes by +0.96 and −0.84 GPa, which is a bulk modulus of 44.8 GPa. Each 1% of volume changes a by 0.23%, b by 0.43% and c by 0.28%, and the angles too.", "The r²SCAN+U+rVV10 gap changes by +2 meV when squeezed and by −3 meV when stretched, so dE/d ln V is −0.11 eV and dE/dP is 2.5 meV per GPa.", "The least direct gap changes by +3 meV when squeezed and by −4 meV when stretched, so its dE/d ln V is −0.17 eV and its dE/dP is 3.7 meV per GPa.", "The integral of the spin density's size, which is 0.20 μB per atom, changes by +0.02% when squeezed and by −0.02% when stretched, so d ln m/d ln V is −0.01.", "A slope of under 1 eV in the volume is within the method's error, so even its sign is unsure.", "The remaining notes are on the crystal's structure and ground state.", "Its opposed Co moments are equal, as in an antiferromagnet, and it counts as ferrimagnetic only because no symmetry relates their sites."]}, "run_times": {"this_property": ["r²SCAN+U+rVV10 relaxation in a fixed cell, 11 runs (30 atoms, 144 k-points, spin-polarised): from 71 s (2 steps) to 2.9 min (7 steps) on 16 vCPUs (AMD EPYC), summing to 22 min.", "r²SCAN+U+rVV10 single point with band energies, 3 runs (30 atoms, 144 k-points, spin-polarised): from 36 s to 43 s (both of those: bands at 62 k-points) on 16 vCPUs (AMD EPYC), summing to 1.9 min.", "Together these used 6.4 vCPU-hours."]}}